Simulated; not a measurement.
{"formula": "C9H6O7Sr", "space_group": "P-1", "property": "Seebeck coefficient against doping and temperature", "of": {"carriers": "holes"}, "method": {"name": "Boltzmann equation at a constant relaxation time, on r²SCAN's bands with spin–orbit coupling and without rVV10", "program": "The DFT code and BoltzTraP2 26.3.1", "known_error": "In our only tests with gaps over 1 eV in r²SCAN, on three oxides and TiCoSb, whose gaps reach 2.2 eV, it fell short of all 14 measured coefficients, typically by a third. Our checks add no k-points between the lines that a note describes, so a value can occasionally be off by several times what they show, above all where many bands cross near an edge, as in a supercell."}, "notes": ["Each mass is that of one parabolic band with as many holes and the same conductivity or Seebeck coefficient.", "The values without an axis are for grains of all orientations side by side. In so low a symmetry the axes are the conductivity's principal ones, which are found anew at each doping and temperature.", "While one sign of carrier conducts, the coefficient depends on how the relaxation time changes with energy, and not on its length. The second set of values has scattering in proportion to the density of states, which in doped crystals missed measurements by more, nearly always falling short, and sometimes had the wrong sign.", "The highest power factor is sought among the dopings of 10¹⁷ to 10²¹ per cm³ that give the coefficient the carriers' own sign, and leave the Fermi level within 0.5 eV of the gap.", "Doping only moves the Fermi level in the static crystal's bands, which is crude at 10²¹ per cm³. Phonon drag and polarons are left out, and whether the crystal can be so doped or so heated isn't calculated.", "The remaining notes are on the crystal's structure and ground state.", "The gap in r²SCAN+rVV10 is typically 20 to 30% too narrow, by our tests."], "caution": "Some of these results are doubtful; see the notes after them.", "values": {"net_doping_per_cm3": [1e+18, 1e+19, 1e+20, 1e+21], "seebeck_coefficient_microvolt_per_K": {"300 K": [686, 487, 291, 106], "600 K": [742, 544, 346, 146], "900 K": [767, 569, 370, 168]}, "seebeck_coefficient_with_scattering_by_density_of_states_microvolt_per_K": {"300 K": [638, 439, 243, 67], "600 K": [710, 512, 314, 117], "900 K": [744, 546, 347, 148]}, "seebeck_coefficient_by_axis_microvolt_per_K": {"best conducting": {"300 K": [686, 488, 292, 110], "600 K": [745, 546, 348, 148], "900 K": [766, 568, 369, 165]}, "second": {"300 K": [679, 480, 282, 82], "600 K": [730, 531, 332, 133], "900 K": [765, 567, 368, 171]}, "third": {"300 K": [717, 519, 324, 146], "600 K": [766, 568, 369, 164], "900 K": [781, 583, 384, 180]}}, "conductivity_over_relaxation_time_1e18_per_ohm_m_s": {"300 K": [0.0055, 0.055, 0.53, 4.1], "600 K": [0.0032, 0.032, 0.32, 2.7], "900 K": [0.0022, 0.022, 0.22, 1.9]}, "conductivity_over_relaxation_time_by_axis_1e18_per_ohm_m_s": {"best conducting": {"300 K": [0.011, 0.11, 1.0, 8.2], "600 K": [0.0064, 0.064, 0.63, 5.4], "900 K": [0.0044, 0.044, 0.43, 3.8]}, "second": {"300 K": [0.0048, 0.048, 0.46, 3.1], "600 K": [0.0026, 0.026, 0.25, 2.0], "900 K": [0.0017, 0.017, 0.17, 1.4]}, "third": {"300 K": [0.00099, 0.0099, 0.097, 0.9], "600 K": [0.00075, 0.0075, 0.074, 0.67], "900 K": [0.00056, 0.0056, 0.055, 0.5]}}, "fermi_level_below_the_valence_band_top_eV": {"300 K": [-0.15, -0.09, -0.03, 0.05], "600 K": [-0.36, -0.24, -0.12, 0.01], "900 K": [-0.59, -0.41, -0.23, -0.04]}, "conductivity_mass_in_electron_masses": {"300 K": [5.2, 5.2, 5.3, 6.9], "600 K": [8.7, 8.7, 8.9, 11], "900 K": [13, 13, 13, 15]}, "seebeck_mass_in_electron_masses": {"300 K": [4.4, 4.4, 4.4, 3.9], "600 K": [3.4, 3.4, 3.4, 2.9], "900 K": [2.8, 2.8, 2.7, 2.4]}, "highest_power_factor_over_relaxation_time_1e10_W_per_m_K2_s": {"300 K": 6.0, "600 K": 6.3, "900 K": 5.5}, "doping_at_that_power_factor_per_cm3": {"300 K": 4e+20, "600 K": 6e+20, "900 K": 7e+20}, "seebeck_coefficient_at_that_power_factor_microvolt_per_K": {"300 K": 180, "600 K": 196, "900 K": 202}, "gap_of_these_bands_eV": 3.44}, "structure": {"cell": {"a": 6.704, "b": 6.841, "c": 10.723, "alpha": 88.6, "beta": 83.07, "gamma": 73.5}, "sites": [["Sr", "2i", 0.2372, 0.2536, 0.0523], ["H", "2i", 0.2221, 0.1862, 0.6275], ["H", "2i", 0.2734, 0.6892, 0.6064], ["H", "2i", 0.3296, 0.8629, 0.8279], ["H", "2i", 0.4197, 0.2257, 0.3197], ["H", "2i", 0.4111, 0.6215, 0.8139], ["H", "2i", 0.469, 0.3239, 0.5826], ["C", "2i", 0.0137, 0.7858, 0.149], ["C", "2i", 0.0115, 0.7506, 0.5012], ["C", "2i", 0.0572, 0.2172, 0.6175], ["C", "2i", 0.0862, 0.7732, 0.2764], ["C", "2i", 0.1355, 0.245, 0.3836], ["C", "2i", 0.2237, 0.7121, 0.5134], ["C", "2i", 0.2993, 0.7349, 0.2891], ["C", "2i", 0.3667, 0.7039, 0.4077], ["C", "2i", 0.454, 0.742, 0.1773], ["O", "2i", 0.0762, 0.2692, 0.2787], ["O", "2i", 0.0984, 0.6377, 0.0739], ["O", "2i", 0.1327, 0.0639, 0.8776], ["O", "2i", 0.3319, 0.2147, 0.4029], ["O", "2i", 0.3744, 0.397, 0.8378], ["O", "2i", 0.408, 0.8898, 0.1035], ["O", "2i", 0.4572, 0.7479, 0.8084]], "relaxed_in": "r²SCAN+rVV10", "starting_structure": "a measured one from the Crystallography Open Database"}, "ground_state": {"method": "r²SCAN+rVV10", "program": "dft", "energy_above_hull_meV_per_atom": 132, "magnetic_order": "none"}, "notes_on_the_results": {"notes": ["The holes are so heavy that they may hop rather than move in bands, which the calculation assumes.", "The bands have a gap of 3.44 eV, against a gap of 3.44 eV without spin–orbit coupling.", "Within 0.3 eV of their top, the valence bands have maxima at Γ (one valley) and at the zone-boundary point k = (0.5, 0, 0.5) (one valley, 0.06 eV lower). Here k is in the reciprocal axes of the conventional cell. Valleys with a barrier of under 15 meV between them count as one. Where two bands cross, the interpolation can make the crossing look like a valley.", "The sums count the calculated bands' states within 1.2 eV of the band edges, with BoltzTraP2's limit on the Fermi function's argument (fd._FD_XMAX) set to 60. For the second set, our script finds the mean squared velocity at each energy in bins of 0.005 meV, on up to eight randomly shifted k-meshes.", "BoltzTraP2 interpolated the bands from 218 k-points that symmetry leaves distinct, and misses further points near the edges by about 1 meV. The crystal's lattice planes lie up to 10.6 Å apart, so each k-point near a band edge was put on a line of 12 across the zone, at right angles to those planes. As a check, the sums were repeated with lines of half as many, and with a Fourier series that is smoother from one line to the next, each time with other random shifts. That changes the given tables of Seebeck coefficients and conductivities by 4% or less, with a coefficient's size taken as at least 86 μV/K and at most 500."]}, "run_times": {"this_property": ["r²SCAN single point, 2 runs (46 atoms): 10 s (24 k-points) and 13 s (90 k-points) on 16 vCPUs (AMD EPYC).", "r²SCAN single point with band energies, 2 runs (46 atoms, 24 k-points): 13 s (bands at 44 k-points) and 21 s (bands at 110 k-points) on 16 vCPUs (AMD EPYC).", "r²SCAN+SOC single point with band energies, 2 runs (46 atoms, 24 k-points): 58 s (bands at 43 k-points) and 62 s (bands at 46 k-points) on 16 vCPUs (Intel Xeon).", "r²SCAN+SOC single point with band energies (46 atoms, 24 k-points, bands at 171 k-points): 2.3 min on 16 vCPUs (Intel Xeon).", "BoltzTraP2, band interpolation and Boltzmann transport, 3 runs (46 atoms, 20 bands): from 16 s (218 irreducible k-points) to 22 s (110 irreducible k-points) on 4 vCPUs (AMD EPYC), summing to 57 s.", "BoltzTraP2, band interpolation and search for valleys (46 atoms, 20 bands, 53 irreducible k-points): 2 s on 4 vCPUs (AMD EPYC).", "Together these used 88 vCPU-minutes."]}}